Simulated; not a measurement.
{"formula": "RbCaMnCl5", "space_group": "C2/c", "property": "magnetic ground state among collinear orders", "method": {"name": "r²SCAN+U+rVV10 (U = 1.7 eV on Mn)", "program": "dft", "known_error": "On oxides and halides with a U in our tests, it told rightly whether a magnet has a net moment or is an antiferromagnet in 158 of 184, missed measured ordered moments by 0.3 μB on average, and gave an order to 10 of 11 that really have none. Its competing phases and elements may have used any of our builds. Put on one zero, their energies agreed within 0.13 meV per atom in nine of ten, but about one magnetic run in fifty ended in another state."}, "notes": ["The moments are spins alone, and a site's is that within a sphere whose radius is about 0.4 of its atom's shortest bond.", "A label such as Cl2 counts that element's sites, in the structure's order.", "In our tests on five chlorides and bromides, the gap in r²SCAN with a U was up to 1.5 eV too narrow."], "caution": "Some of these results are doubtful; see the notes after them.", "values": {"magnetic_order": "ferromagnetic", "kind_of_order_is_decided_in_this_method": false, "net_moment_μB_per_formula_unit": 5.0, "magnetisation_T": 0.24, "site_moments_μB": {"Mn": 4.35, "Cl2": 0.03, "Cl3": 0.03}, "list_of_orders": [{"order": "spins opposed in all of the Mn–Mn pairs at 5.43 Å and none at 6.57 Å", "energy_meV_per_magnetic_atom": -0.2}, {"order": "spins opposed in half of the Mn–Mn pairs at 5.43 Å and half at 6.57 Å", "energy_meV_per_magnetic_atom": -0.2}, {"order": "spins opposed in none of the Mn–Mn pairs at 5.43 Å and all at 6.57 Å", "energy_meV_per_magnetic_atom": -0.2}, {"order": "spins opposed in half of the Mn–Mn pairs at 5.43 Å and none at 6.57 Å", "energy_meV_per_magnetic_atom": -0.2}, {"order": "parallel spins", "energy_meV_per_magnetic_atom": 0}]}, "structure": {"cell": {"a": 8.853, "b": 12.116, "c": 9.656, "beta": 111.88}, "sites": [["Rb", "4e", 0, 0.3462, 0.25], ["Ca", "4a", 0, 0, 0], ["Mn", "4e", 0, 0.684, 0.25], ["Cl", "4e", 0, 0.0844, 0.25], ["Cl", "8f", 0.116, 0.2062, 0.6126], ["Cl", "8f", 0.1817, 0.4305, 0.9409]], "relaxed_in": "r²SCAN+U+rVV10 (U = 1.7 eV on Mn)", "starting_structure": "a calculated one from the Alexandria database"}, "ground_state": {"method": "r²SCAN+U+rVV10", "program": "dft", "energy_above_hull_meV_per_atom": 55}, "notes_on_the_results": {"notes": ["By their coarse meshes of k-points, the list's energies can be several meV off.", "The lowest orders that were compared lie within 1 meV per magnetic atom of each other, so in this method the crystal would order only below about 10 K, if at all, unless other pairs of spins couple more strongly.", "The magnetic order is undecided, since the lowest states are too close to rank with confidence. One of them has opposed spins and no net moment, and the values are for another.", "No state is clearly lower than this one, of those found from nine collinear starts. The list's distances and energies, per Mn, are from rougher runs with fewer k-points, on the structure relaxed from parallel spins. With the two compared states relaxed and with the full k-points, the lowest of them lies 0.1 meV per Mn below this state, which is too little to count. The gap depends on the order: in r²SCAN+U+rVV10 and on the same k-points, another state, with opposed spins and no net moment, has a gap that is 0.25 eV wider. The list leaves out further states, from −0.2 up."]}}